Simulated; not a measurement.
{"formula": "CsBiNb2O7", "space_group": "Pmc2_1", "property": "refractive index and optical absorption", "method": {"name": "r²SCAN by independent particles, moved to HSE06's gap, without excitons, local fields, phonons or spin–orbit coupling", "program": "dft", "known_error": "In our tests on 54 crystals with direct gaps over 1.2 eV, it missed the refractive index measured below the gap by 3% on average, while Abbe numbers were about a quarter too high, and absorption near the edge was often only half the measured."}, "notes": ["If p, d or f levels of Bi form a band edge, spin–orbit coupling mixes them, which can brighten a weak or forbidden transition, though not one that parity forbids, and can shrink the spread between polarisations.", "The onsets share the error of HSE06's gap. In our tests on 25 oxides of early transition metals to which it gave 2 to 4 eV, HSE06 missed the measured gap, mostly an edge of absorption, by 0.4 eV on average, and was usually too wide."], "values": {"refractive_index_at_long_wavelengths": 2.11, "electronic_permittivity": 4.46, "refractive_index_at_589_nm": 2.17, "refractive_index_at_589_nm_by_polarisation": {"along a": 2.18, "along b": 2.18, "along c": 2.15}, "birefringence_at_long_wavelengths": 0.038, "birefringence_at_589_nm": 0.032, "abbe_number": 27, "onset_of_direct_absorption_at_1_per_μm_eV": 4.36, "onset_above_band_gap_eV": 0.41, "onset_of_direct_absorption_at_10_per_μm_eV": 4.76, "direct_absorption_at_589_nm_per_μm": 0, "efficiency_of_an_ideal_solar_cell_0.5_μm_thick_by_direct_absorption_percent": 0.0}, "structure": {"cell": {"a": 11.539, "b": 5.417, "c": 5.495}, "sites": [["Cs", "2a", 0, 0.2426, 0], ["Bi", "2b", 0.5, 0.223, 0.0585], ["Nb", "4c", 0.2932, 0.2543, 0.4933], ["O", "2b", 0.5, 0.1773, 0.4547], ["O", "4c", 0.1409, 0.2752, 0.4968], ["O", "4c", 0.3169, 0.0547, 0.1737], ["O", "4c", 0.3409, 0.4664, 0.7626]], "relaxed_in": "r²SCAN", "starting_structure": "a calculated one from the Materials Project"}, "ground_state": {"method": "r²SCAN", "program": "dft", "energy_above_hull_meV_per_atom": 0, "magnetic_order": "none"}, "notes_on_the_results": {"notes": ["Every transition is moved up by 0.98 eV, which makes the least direct gap 4.10 eV, as in HSE06. The band gap in HSE06 is 3.96 eV, and without phonons nothing is absorbed between the two.", "The transition across r²SCAN's least direct gap, at Γ, is weak: its Kane energy 2|p|²/m is 0.03 eV, as a mean over polarisations (0.01 along a, 0.00 along b and 0.07 along c). That is summed over the 2 transitions within about 0.03 eV of the lowest. The first transition at that point whose mean Kane energy is 1 eV or more lies 0.62 eV higher.", "Some polarisation reaches 1 per μm at 4.17 eV, and at 4.63 eV all of them do, a spread of 0.46 eV. By axis, it is first reached at 4.63 eV along a, 4.17 eV along b and 4.47 eV along c.", "Up to 11 eV, the mean ε₂, smoothed, has peaks of 6.9 at 6.9 eV and 4.4 at 10.2 eV.", "The remaining notes are on the crystal's structure and ground state.", "Without spin–orbit coupling, a wide gap in r²SCAN of an oxide of Bi is typically within about 10% of the measured edge of absorption."]}, "run_times": {"this_property": ["HSE06 single point with band energies (22 atoms, 18 k-points, bands at 8 k-points): 44 s on 16 vCPUs (AMD EPYC).", "r²SCAN single point with independent-particle optics, 2 runs (22 atoms, 48 k-points): 36 s (1 k-point for the optics, 57 empty bands) and 13 min (91 empty bands) on 4 vCPUs (AMD EPYC).", "Together these used 68 vCPU-minutes."]}}